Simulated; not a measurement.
{"material": "amorphous Be₀.₉Zr₀.₁O₁.₁ on GaN", "family": "amorphous insulators on GaN and silicon carbide", "design": {"channel": "GaN", "host": "Be", "guest": "Zr", "share": 0.1, "nitrogen": 0}, "what": "one periodic stack of amorphous Be₀.₉Zr₀.₁O₁.₁ and GaN(0001), with two interfaces", "formula": "Be63Ga120Zr7H18N120O86", "method": "Quenched from the melt with the learned potential PET-MAD, and partly relaxed in r²SCAN with the channel's inner planes held. The barriers use this stack's line-up, HSE06 edges for the channel, and dielectric-dependent PBE0 edges for the vibrating glass. The channel is two mirrored halves, whose backs are capped with hydrogen and face each other across a gap.", "check_against_measurements": {"summary": "Barriers for holes were compared with 18 photoemission values from three groups, mostly of simple oxides on GaN. A change of insulator within one group's values was 0.63 eV off, against 1.03 eV for predicting no change, but among the metal oxides alone it was hardly better than predicting no change. Barriers for electrons failed the same check (1.6 eV off, no better than no change), and oxynitrides, the interface's own dipole and the other properties are unchecked.", "properties": {"barrier for holes": {"bar": "missed, with an error in a change of 0.63 eV, where 0.5 was allowed and predicting no change gives 1.03", "least_change_taken_as_resolved": "0.65 eV"}}, "failed": {"barrier for electrons": "an error in a change of 1.63 eV, against a bar of 0.50 and 1.60 for predicting no change"}}, "known_limit": "Against 12 measured cases on GaN and SiC, ten of this method's conduction edges were within about 0.8 eV, as often high as low. MgO's was about 3 eV too low, and that of an oxide of Al and Ti 1.5 eV too high. So a change in the barrier for electrons between insulators was no better than predicting none.", "caveats": ["By our own rule, a cell is partly crystallised if its cations' strongest Bragg peak is over half a perfect crystal's. Glassy ones have 0.15 to 0.4 of it, and some lie between.", "The hybrid's gaps of these glasses can miss those of real films by about 2 eV either way. Silica's is 9.9 eV against a measured 8.9 (Afanas'ev and Stesmans, 2000), and MgO's barriers on GaN are 2.3 eV for holes and 0.1 for electrons, against a measured 1.2 and 2.8 (Supardan and colleagues, 2019)."], "quench_ps": 14.4, "partly_crystallised": false, "strongest_bragg_peak_of_the_cations": 0.165, "barriers_ev": {"electrons": 2.521, "holes": 1.933}, "r2scan_gap_at_one_k_point_ev": 2.296, "largest_force_left_ev_angstrom": 0.13, "structure_from_learned_potential": {"lattice_angstrom": [[9.567, 5.524, 0.0], [-9.567, 5.524, 0.0], [0.0, 0.0, 44.413]], "sites_fractional": [["Ga", 0.9969, 0.505, 0.632], ["Ga", 0.1721, 0.8409, 0.6312], ["Ga", 0.0078, 0.0067, 0.6315], ["Ga", 0.1711, 0.335, 0.6308], ["Ga", 0.334, 0.6662, 0.6303], ["Ga", 0.3418, 0.1746, 0.6314], ["Ga", 0.5032, 0.501, 0.6318], ["Ga", 0.666, 0.8324, 0.6311], ["Ga", 0.4995, 0.9945, 0.6312], ["Ga", 0.669, 0.3394, 0.6311], ["Ga", 0.8341, 0.6709, 0.6289], ["Ga", 0.8372, 0.175, 0.6337], ["N", 0.167, 0.6698, 0.6182], ["N", 0.3391, 0.0058, 0.6168], ["N", 0.1725, 0.1704, 0.6163], ["N", 0.3366, 0.5011, 0.617], ["N", 0.5015, 0.8316, 0.6158], ["N", 0.5047, 0.3386, 0.6156], ["N", 0.6673, 0.6693, 0.616], ["N", 0.836, 0.0048, 0.6198], ["N", 0.6667, 0.1674, 0.6189], ["N", 0.8346, 0.5044, 0.6156], ["N", 0.0032, 0.8377, 0.6172], ["N", 0.0034, 0.339, 0.6182], ["Ga", 0.1663, 0.6669, 0.5736], ["Ga", 0.3345, 0.0013, 0.5732], ["Ga", 0.168, 0.1673, 0.573], ["Ga", 0.3342, 0.4999, 0.5731], ["Ga", 0.5003, 0.8331, 0.5726], ["Ga", 0.5006, 0.3341, 0.5728], ["Ga", 0.666, 0.6665, 0.5727], ["Ga", 0.8337, 0.0008, 0.5741], ["Ga", 0.6666, 0.1668, 0.574], ["Ga", 0.8333, 0.5001, 0.5726], ["Ga", 0.0007, 0.8341, 0.5731], ["Ga", 0.0003, 0.3341, 0.5738], ["N", 0.0, 0.5, 0.5589], ["N", 0.1667, 0.8333, 0.5589], ["N", 0.0, 0.0, 0.5589], ["N", 0.1667, 0.3333, 0.5589], ["N", 0.3333, 0.6667, 0.5589], ["N", 0.3333, 0.1667, 0.5589], ["N", 0.5, 0.5, 0.5589], ["N", 0.6667, 0.8333, 0.5589], ["N", 0.5, 0.0, 0.5589], ["N", 0.6667, 0.3333, 0.5589], ["N", 0.8333, 0.6667, 0.5589], ["N", 0.8333, 0.1667, 0.5589], ["Ga", 0.0, 0.5, 0.5148], ["Ga", 0.1667, 0.8333, 0.5148], ["Ga", 0.0, 0.0, 0.5148], ["Ga", 0.1667, 0.3333, 0.5148], ["Ga", 0.3333, 0.6667, 0.5148], ["Ga", 0.3333, 0.1667, 0.5148], ["Ga", 0.5, 0.5, 0.5148], ["Ga", 0.6667, 0.8333, 0.5148], ["Ga", 0.5, 0.0, 0.5148], ["Ga", 0.6667, 0.3333, 0.5148], ["Ga", 0.8333, 0.6667, 0.5148], ["Ga", 0.8333, 0.1667, 0.5148], ["N", 0.1667, 0.6667, 0.5004], ["N", 0.3333, 1.0, 0.5004], ["N", 0.1667, 0.1667, 0.5004], ["N", 0.3333, 0.5, 0.5004], ["N", 0.5, 0.8333, 0.5004], ["N", 0.5, 0.3333, 0.5004], ["N", 0.6667, 0.6667, 0.5004], ["N", 0.8333, 1.0, 0.5004], ["N", 0.6667, 0.1667, 0.5004], ["N", 0.8333, 0.5, 0.5004], ["N", 0.0, 0.8333, 0.5004], ["N", 1.0, 0.3333, 0.5004], ["Ga", 0.1667, 0.6667, 0.4563], ["Ga", 0.3333, 1.0, 0.4563], ["Ga", 0.1667, 0.1667, 0.4563], ["Ga", 0.3333, 0.5, 0.4563], ["Ga", 0.5, 0.8333, 0.4563], ["Ga", 0.5, 0.3333, 0.4563], ["Ga", 0.6667, 0.6667, 0.4563], ["Ga", 0.8333, 1.0, 0.4563], ["Ga", 0.6667, 0.1667, 0.4563], ["Ga", 0.8333, 0.5, 0.4563], ["Ga", 0.0, 0.8333, 0.4563], ["Ga", 1.0, 0.3333, 0.4563], ["N", 0.0, 0.5, 0.4419], ["N", 0.1667, 0.8333, 0.4419], ["N", 0.0, 0.0, 0.4419], ["N", 0.1667, 0.3333, 0.4419], ["N", 0.3333, 0.6667, 0.4419], ["N", 0.3333, 0.1667, 0.4419], ["N", 0.5, 0.5, 0.4419], ["N", 0.6667, 0.8333, 0.4419], ["N", 0.5, 0.0, 0.4419], ["N", 0.6667, 0.3333, 0.4419], ["N", 0.8333, 0.6667, 0.4419], ["N", 0.8333, 0.1667, 0.4419], ["Ga", 0.0, 0.5, 0.3978], ["Ga", 0.1667, 0.8333, 0.3978], ["Ga", 0.0, 0.0, 0.3978], ["Ga", 0.1667, 0.3333, 0.3978], ["Ga", 0.3333, 0.6667, 0.3978], ["Ga", 0.3333, 0.1667, 0.3978], ["Ga", 0.5, 0.5, 0.3978], ["Ga", 0.6667, 0.8333, 0.3978], ["Ga", 0.5, 0.0, 0.3978], ["Ga", 0.6667, 0.3333, 0.3978], ["Ga", 0.8333, 0.6667, 0.3978], ["Ga", 0.8333, 0.1667, 0.3978], ["N", 0.1667, 0.6667, 0.3834], ["N", 0.3333, 1.0, 0.3834], ["N", 0.1667, 0.1667, 0.3834], ["N", 0.3333, 0.5, 0.3834], ["N", 0.5, 0.8333, 0.3834], ["N", 0.5, 0.3333, 0.3834], ["N", 0.6667, 0.6667, 0.3834], ["N", 0.8333, 1.0, 0.3834], ["N", 0.6667, 0.1667, 0.3834], ["N", 0.8333, 0.5, 0.3834], ["N", 0.0, 0.8333, 0.3834], ["N", 1.0, 0.3333, 0.3834], ["H", 0.3333, 1.0, 0.3605], ["H", 0.1667, 0.1667, 0.3605], ["H", 0.3333, 0.5, 0.3605], ["H", 0.5, 0.8333, 0.3605], ["H", 0.6667, 0.6667, 0.3605], ["H", 0.6667, 0.1667, 0.3605], ["H", 0.8333, 0.5, 0.3605], ["H", 0.0, 0.8333, 0.3605], ["H", 1.0, 0.3333, 0.3605], ["Ga", 0.9971, 0.4933, 0.0007], ["Ga", 0.1623, 0.8254, 0.998], ["Ga", 0.9987, 0.9948, 0.0026], ["Ga", 0.1638, 0.3361, 0.999], ["Ga", 0.3345, 0.6647, 0.0007], ["Ga", 0.3263, 0.1609, 0.0035], ["Ga", 0.504, 0.4991, 0.9998], ["Ga", 0.6758, 0.8263, 0.9974], ["Ga", 0.4976, 0.9928, 0.9987], ["Ga", 0.6678, 0.3302, 0.0006], ["Ga", 0.834, 0.6587, 0.0014], ["Ga", 0.8371, 0.1658, 0.9992], ["N", 0.1651, 0.6625, 0.0144], ["N", 0.3297, 0.9932, 0.0139], ["N", 0.1623, 0.1681, 0.015], ["N", 0.336, 0.4974, 0.0137], ["N", 0.5071, 0.8303, 0.0129], ["N", 0.4978, 0.3284, 0.0143], ["N", 0.6678, 0.662, 0.0153], ["N", 0.8318, 0.9963, 0.0139], ["N", 0.6651, 0.1601, 0.0129], ["N", 0.8318, 0.4932, 0.0163], ["N", 0.0005, 0.8273, 0.0149], ["N", 0.9988, 0.3292, 0.0158], ["Ga", 0.1661, 0.6662, 0.0582], ["Ga", 0.3327, 0.998, 0.0582], ["Ga", 0.1657, 0.1678, 0.0589], ["Ga", 0.3337, 0.4994, 0.058], ["Ga", 0.5019, 0.8331, 0.0575], ["Ga", 0.5006, 0.3337, 0.0585], ["Ga", 0.6668, 0.6666, 0.0585], ["Ga", 0.8322, 0.9993, 0.0581], ["Ga", 0.6667, 0.1657, 0.0577], ["Ga", 0.8334, 0.4992, 0.0591], ["Ga", 0.0005, 0.8319, 0.0586], ["Ga", 0.9999, 0.3329, 0.0587], ["N", 0.0, 0.5, 0.0729], ["N", 0.1667, 0.8333, 0.0729], ["N", 0.0, 0.0, 0.0729], ["N", 0.1667, 0.3333, 0.0729], ["N", 0.3333, 0.6667, 0.0729], ["N", 0.3333, 0.1667, 0.0729], ["N", 0.5, 0.5, 0.0729], ["N", 0.6667, 0.8333, 0.0729], ["N", 0.5, 0.0, 0.0729], ["N", 0.6667, 0.3333, 0.0729], ["N", 0.8333, 0.6667, 0.0729], ["N", 0.8333, 0.1667, 0.0729], ["Ga", 0.0, 0.5, 0.117], ["Ga", 0.1667, 0.8333, 0.117], ["Ga", 0.0, 0.0, 0.117], ["Ga", 0.1667, 0.3333, 0.117], ["Ga", 0.3333, 0.6667, 0.117], ["Ga", 0.3333, 0.1667, 0.117], ["Ga", 0.5, 0.5, 0.117], ["Ga", 0.6667, 0.8333, 0.117], ["Ga", 0.5, 0.0, 0.117], ["Ga", 0.6667, 0.3333, 0.117], ["Ga", 0.8333, 0.6667, 0.117], ["Ga", 0.8333, 0.1667, 0.117], ["N", 0.1667, 0.6667, 0.1314], ["N", 0.3333, 1.0, 0.1314], ["N", 0.1667, 0.1667, 0.1314], ["N", 0.3333, 0.5, 0.1314], ["N", 0.5, 0.8333, 0.1314], ["N", 0.5, 0.3333, 0.1314], ["N", 0.6667, 0.6667, 0.1314], ["N", 0.8333, 1.0, 0.1314], ["N", 0.6667, 0.1667, 0.1314], ["N", 0.8333, 0.5, 0.1314], ["N", 0.0, 0.8333, 0.1314], ["N", 1.0, 0.3333, 0.1314], ["Ga", 0.1667, 0.6667, 0.1754], ["Ga", 0.3333, 1.0, 0.1754], ["Ga", 0.1667, 0.1667, 0.1754], ["Ga", 0.3333, 0.5, 0.1754], ["Ga", 0.5, 0.8333, 0.1754], ["Ga", 0.5, 0.3333, 0.1754], ["Ga", 0.6667, 0.6667, 0.1754], ["Ga", 0.8333, 1.0, 0.1754], ["Ga", 0.6667, 0.1667, 0.1754], ["Ga", 0.8333, 0.5, 0.1754], ["Ga", 0.0, 0.8333, 0.1754], ["Ga", 1.0, 0.3333, 0.1754], ["N", 0.0, 0.5, 0.1898], ["N", 0.1667, 0.8333, 0.1898], ["N", 0.0, 0.0, 0.1898], ["N", 0.1667, 0.3333, 0.1898], ["N", 0.3333, 0.6667, 0.1898], ["N", 0.3333, 0.1667, 0.1898], ["N", 0.5, 0.5, 0.1898], ["N", 0.6667, 0.8333, 0.1898], ["N", 0.5, 0.0, 0.1898], ["N", 0.6667, 0.3333, 0.1898], ["N", 0.8333, 0.6667, 0.1898], ["N", 0.8333, 0.1667, 0.1898], ["Ga", 0.0, 0.5, 0.2339], ["Ga", 0.1667, 0.8333, 0.2339], ["Ga", 0.0, 0.0, 0.2339], ["Ga", 0.1667, 0.3333, 0.2339], ["Ga", 0.3333, 0.6667, 0.2339], ["Ga", 0.3333, 0.1667, 0.2339], ["Ga", 0.5, 0.5, 0.2339], ["Ga", 0.6667, 0.8333, 0.2339], ["Ga", 0.5, 0.0, 0.2339], ["Ga", 0.6667, 0.3333, 0.2339], ["Ga", 0.8333, 0.6667, 0.2339], ["Ga", 0.8333, 0.1667, 0.2339], ["N", 0.1667, 0.6667, 0.2483], ["N", 0.3333, 1.0, 0.2483], ["N", 0.1667, 0.1667, 0.2483], ["N", 0.3333, 0.5, 0.2483], ["N", 0.5, 0.8333, 0.2483], ["N", 0.5, 0.3333, 0.2483], ["N", 0.6667, 0.6667, 0.2483], ["N", 0.8333, 1.0, 0.2483], ["N", 0.6667, 0.1667, 0.2483], ["N", 0.8333, 0.5, 0.2483], ["N", 0.0, 0.8333, 0.2483], ["N", 1.0, 0.3333, 0.2483], ["H", 0.3333, 1.0, 0.2713], ["H", 0.1667, 0.1667, 0.2713], ["H", 0.3333, 0.5, 0.2713], ["H", 0.5, 0.8333, 0.2713], ["H", 0.6667, 0.6667, 0.2713], ["H", 0.6667, 0.1667, 0.2713], ["H", 0.8333, 0.5, 0.2713], ["H", 0.0, 0.8333, 0.2713], ["H", 1.0, 0.3333, 0.2713], ["O", 0.9065, 0.3885, 0.7247], ["O", 0.7532, 0.5488, 0.8658], ["Be", 0.4754, 0.793, 0.6834], ["O", 0.5007, 0.544, 0.871], ["O", 0.5337, 0.5061, 0.9576], ["Be", 0.1622, 0.0764, 0.9454], ["Be", 0.1278, 0.5906, 0.767], ["Be", 0.7968, 0.0891, 0.9316], ["Be", 0.23, 0.2959, 0.7389], ["O", 0.2589, 0.9354, 0.8144], ["Be", 0.7055, 0.1548, 0.8869], ["Be", 0.6517, 0.6526, 0.6824], ["Be", 0.8813, 0.8724, 0.7872], ["Be", 0.7437, 0.6374, 0.7452], ["Be", 0.8713, 0.1177, 0.7864], ["O", 0.8112, 0.6658, 0.6708], ["O", 0.3041, 0.1722, 0.9617], ["Be", 0.3792, 0.4646, 0.8416], ["O", 0.3767, 0.5967, 0.8294], ["O", 0.8167, 0.5668, 0.7195], ["Be", 0.3503, 0.6819, 0.902], ["O", 0.7897, 0.119, 0.8632], ["Be", 0.8614, 0.723, 0.705], ["O", 0.463, 0.1403, 0.9153], ["Be", 0.6581, 0.2783, 0.7979], ["O", 0.1224, 0.0468, 0.9125], ["Be", 0.5959, 0.3664, 0.7494], ["Be", 0.8275, 0.4799, 0.9493], ["O", 0.3044, 0.5358, 0.9114], ["O", 0.8762, 0.1815, 0.9585], ["Be", 0.7317, 0.3864, 0.8572], ["O", 0.1943, 0.1483, 0.8246], ["O", 0.4063, 0.1903, 0.8549], ["O", 0.3706, 0.4469, 0.7278], ["Be", 0.9936, 0.3324, 0.7456], ["O", 0.7739, 0.9899, 0.7126], ["Be", 0.991, 0.5558, 0.8379], ["Be", 0.1398, 0.7771, 0.9229], ["Be", 0.903, 0.4211, 0.8966], ["Zr", 0.0179, 0.3063, 0.8634], ["O", 0.6602, 0.6383, 0.8184], ["Be", 0.4894, 0.5373, 0.749], ["O", 0.2357, 0.6242, 0.7377], ["Be", 0.846, 0.009, 0.8755], ["Be", 0.7626, 0.2551, 0.7438], ["O", 0.6043, 0.5069, 0.7607], ["Be", 0.0926, 0.9228, 0.6881], ["Be", 0.4016, 0.8704, 0.8837], ["Be", 0.5369, 0.0709, 0.9323], ["O", 0.6556, 0.2512, 0.8758], ["Be", 0.0404, 0.3603, 0.8023], ["O", 0.8389, 0.209, 0.675], ["Be", 0.5298, 0.154, 0.7181], ["O", 0.0124, 0.7575, 0.9015], ["Be", 0.8906, 0.3564, 0.6895], ["O", 0.7101, 0.7139, 0.7171], ["O", 0.3875, 0.2228, 0.6709], ["O", 0.8409, 0.4881, 0.9144], ["O", 0.1518, 0.3827, 0.9589], ["O", 0.975, 0.2028, 0.8117], ["O", 0.9021, 0.4276, 0.8608], ["O", 0.3243, 0.672, 0.9594], ["Be", 0.6682, 0.8318, 0.709], ["O", 0.1785, 0.3241, 0.6725], ["O", 0.2845, 0.7858, 0.91], ["O", 0.2349, 0.3636, 0.8639], ["O", 0.3801, 0.0424, 0.7115], ["O", 0.5999, 0.9176, 0.8215], ["O", 0.5071, 0.7911, 0.7191], ["O", 0.4641, 0.9609, 0.9576], ["Be", 0.2435, 0.5832, 0.8194], ["Be", 0.3583, 0.4547, 0.8921], ["O", 0.9788, 0.3397, 0.9064], ["Be", 0.5312, 0.3611, 0.6838], ["Be", 0.9187, 0.5307, 0.7346], ["O", 0.8565, 0.1849, 0.7565], ["O", 0.4643, 0.7766, 0.88], ["Be", 0.3565, 0.1704, 0.7048], ["O", 0.6634, 0.3401, 0.9588], ["Be", 0.8093, 0.5189, 0.6829], ["O", 0.6242, 0.7854, 0.672], ["O", 0.8981, 0.5897, 0.8146], ["O", 0.01, 0.1127, 0.8626], ["O", 0.4351, 0.9943, 0.8652], ["Be", 0.3061, 0.2393, 0.7984], ["O", 0.676, 0.152, 0.8083], ["Be", 0.1357, 0.9793, 0.8236], ["O", 0.4221, 0.3944, 0.8142], ["Be", 0.6938, 0.0718, 0.8349], ["O", 0.8234, 0.6245, 0.9607], ["O", 0.6537, 0.3747, 0.8243], ["O", 0.9832, 0.9387, 0.8132], ["O", 0.6771, 0.3792, 0.6717], ["O", 0.1947, 0.8826, 0.6719], ["Be", 0.844, 0.611, 0.8982], ["O", 0.8266, 0.9681, 0.7741], ["O", 0.4488, 0.949, 0.7749], ["O", 0.0237, 0.9808, 0.9621], ["O", 0.9531, 0.455, 0.9608], ["Be", 0.031, 0.0954, 0.825], ["O", 0.4653, 0.9275, 0.671], ["O", 0.6632, 0.1523, 0.7191], ["O", 0.367, 0.3246, 0.9053], ["O", 0.2141, 0.1599, 0.7167], ["Be", 0.2616, 0.5239, 0.9444], ["O", 0.7625, 0.8535, 0.8654], ["Be", 0.4839, 0.2871, 0.8245], ["O", 0.8554, 0.0134, 0.912], ["O", 0.4247, 0.1827, 0.7937], ["O", 0.9486, 0.4977, 0.6726], ["Be", 0.0923, 0.8036, 0.8697], ["Zr", 0.4123, 0.7585, 0.7593], ["O", 0.2347, 0.6863, 0.7955], ["Be", 0.3291, 0.017, 0.8468], ["Be", 0.6489, 0.5841, 0.8821], ["Be", 0.9237, 0.6522, 0.7839], ["Be", 0.6882, 0.6358, 0.9482], ["Be", 0.3357, 0.0142, 0.7835], ["Be", 0.8186, 0.0338, 0.7443], ["Be", 0.3443, 0.9429, 0.6857], ["Zr", 0.2522, 0.4946, 0.704], ["Be", 0.5617, 0.0031, 0.7989], ["Be", 0.2027, 0.7777, 0.8186], ["O", 0.0565, 0.0294, 0.6719], ["O", 0.3357, 0.6517, 0.6721], ["Be", 0.745, 0.5584, 0.8286], ["Be", 0.7442, 0.1027, 0.6998], ["O", 0.189, 0.9578, 0.7606], ["O", 0.0088, 0.8367, 0.715], ["O", 0.5143, 0.2932, 0.7197], ["O", 0.227, 0.2247, 0.7685], ["Zr", 0.5828, 0.7502, 0.8456], ["Zr", 0.2207, 0.1646, 0.8754], ["Be", 0.4951, 0.153, 0.8792], ["O", 0.1792, 0.8137, 0.9562], ["O", 0.7332, 0.6597, 0.9118], ["Zr", 0.4768, 0.3048, 0.9389], ["O", 0.6954, 0.3231, 0.7643], ["Zr", 0.8994, 0.8732, 0.9263], ["Be", 0.1999, 0.0945, 0.7503], ["O", 0.1078, 0.3232, 0.7271], ["O", 0.1181, 0.7074, 0.8478], ["O", 0.8703, 0.7444, 0.7682], ["O", 0.096, 0.4632, 0.8293], ["Be", 0.3266, 0.8137, 0.9482], ["Be", 0.0575, 0.8218, 0.7472], ["Be", 0.9911, 0.3408, 0.9471], ["O", 0.052, 0.4305, 0.7735], ["Be", 0.1419, 0.1765, 0.6871], ["O", 0.4818, 0.6324, 0.7734], ["O", 0.528, 0.5044, 0.6735], ["O", 0.6692, 0.0876, 0.9178], ["Be", 0.5409, 0.5417, 0.7966], ["O", 0.1666, 0.9583, 0.8603], ["O", 0.7304, 0.8005, 0.9581], ["O", 0.0222, 0.6474, 0.7578]]}, "structure_after_r2scan": {"lattice_angstrom": [[9.567, 5.524, 0.0], [-9.567, 5.524, 0.0], [0.0, 0.0, 44.413]], "sites_fractional": [["Ga", 0.9956, 0.506, 0.6321], ["Ga", 0.1716, 0.8416, 0.6313], ["Ga", 0.0075, 0.0081, 0.6317], ["Ga", 0.1701, 0.3364, 0.6313], ["Ga", 0.3331, 0.6669, 0.6306], ["Ga", 0.3413, 0.1767, 0.6314], ["Ga", 0.5028, 0.5028, 0.632], ["Ga", 0.6654, 0.8342, 0.6313], ["Ga", 0.499, 0.9956, 0.6313], ["Ga", 0.6682, 0.3405, 0.6314], ["Ga", 0.8336, 0.6726, 0.6293], ["Ga", 0.8367, 0.1765, 0.6341], ["N", 0.1664, 0.6707, 0.6182], ["N", 0.3386, 0.0073, 0.617], ["N", 0.1719, 0.1722, 0.6164], ["N", 0.336, 0.502, 0.6172], ["N", 0.5004, 0.8323, 0.6159], ["N", 0.5047, 0.3405, 0.6157], ["N", 0.667, 0.671, 0.6162], ["N", 0.8356, 0.0063, 0.6199], ["N", 0.6665, 0.1687, 0.6189], ["N", 0.8336, 0.5059, 0.6157], ["N", 0.003, 0.839, 0.6173], ["N", 0.0025, 0.3402, 0.6183], ["Ga", 0.1662, 0.6669, 0.5737], ["Ga", 0.3345, 0.0017, 0.5733], ["Ga", 0.168, 0.1677, 0.5731], ["Ga", 0.3341, 0.4999, 0.5733], ["Ga", 0.5001, 0.8331, 0.5727], ["Ga", 0.5007, 0.3345, 0.5728], ["Ga", 0.666, 0.6666, 0.5729], ["Ga", 0.8336, 0.0011, 0.5743], ["Ga", 0.6665, 0.167, 0.5741], ["Ga", 0.8331, 0.5004, 0.5727], ["Ga", 0.0006, 0.8342, 0.5732], ["Ga", 0.0003, 0.3343, 0.5739], ["N", 0.0, 0.5, 0.5589], ["N", 0.1667, 0.8333, 0.5589], ["N", 0.0, 0.0, 0.5589], ["N", 0.1667, 0.3333, 0.5589], ["N", 0.3333, 0.6667, 0.5589], ["N", 0.3333, 0.1667, 0.5589], ["N", 0.5, 0.5, 0.5589], ["N", 0.6667, 0.8333, 0.5589], ["N", 0.5, 0.0, 0.5589], ["N", 0.6667, 0.3333, 0.5589], ["N", 0.8333, 0.6667, 0.5589], ["N", 0.8333, 0.1667, 0.5589], ["Ga", 0.0, 0.5, 0.5148], ["Ga", 0.1667, 0.8333, 0.5148], ["Ga", 0.0, 0.0, 0.5148], ["Ga", 0.1667, 0.3333, 0.5148], ["Ga", 0.3333, 0.6667, 0.5148], ["Ga", 0.3333, 0.1667, 0.5148], ["Ga", 0.5, 0.5, 0.5148], ["Ga", 0.6667, 0.8333, 0.5148], ["Ga", 0.5, 0.0, 0.5148], ["Ga", 0.6667, 0.3333, 0.5148], ["Ga", 0.8333, 0.6667, 0.5148], ["Ga", 0.8333, 0.1667, 0.5148], ["N", 0.1667, 0.6667, 0.5004], ["N", 0.3333, 1.0, 0.5004], ["N", 0.1667, 0.1667, 0.5004], ["N", 0.3333, 0.5, 0.5004], ["N", 0.5, 0.8333, 0.5004], ["N", 0.5, 0.3333, 0.5004], ["N", 0.6667, 0.6667, 0.5004], ["N", 0.8333, 1.0, 0.5004], ["N", 0.6667, 0.1667, 0.5004], ["N", 0.8333, 0.5, 0.5004], ["N", 0.0, 0.8333, 0.5004], ["N", 1.0, 0.3333, 0.5004], ["Ga", 0.1667, 0.6667, 0.4563], ["Ga", 0.3333, 1.0, 0.4563], ["Ga", 0.1667, 0.1667, 0.4563], ["Ga", 0.3333, 0.5, 0.4563], ["Ga", 0.5, 0.8333, 0.4563], ["Ga", 0.5, 0.3333, 0.4563], ["Ga", 0.6667, 0.6667, 0.4563], ["Ga", 0.8333, 1.0, 0.4563], ["Ga", 0.6667, 0.1667, 0.4563], ["Ga", 0.8333, 0.5, 0.4563], ["Ga", 0.0, 0.8333, 0.4563], ["Ga", 1.0, 0.3333, 0.4563], ["N", 0.0, 0.5, 0.4419], ["N", 0.1667, 0.8333, 0.4419], ["N", 0.0, 0.0, 0.4419], ["N", 0.1667, 0.3333, 0.4419], ["N", 0.3333, 0.6667, 0.4419], ["N", 0.3333, 0.1667, 0.4419], ["N", 0.5, 0.5, 0.4419], ["N", 0.6667, 0.8333, 0.4419], ["N", 0.5, 0.0, 0.4419], ["N", 0.6667, 0.3333, 0.4419], ["N", 0.8333, 0.6667, 0.4419], ["N", 0.8333, 0.1667, 0.4419], ["Ga", 0.0, 0.5, 0.3978], ["Ga", 0.1667, 0.8333, 0.3978], ["Ga", 0.0, 0.0, 0.3978], ["Ga", 0.1667, 0.3333, 0.3978], ["Ga", 0.3333, 0.6667, 0.3978], ["Ga", 0.3333, 0.1667, 0.3978], ["Ga", 0.5, 0.5, 0.3978], ["Ga", 0.6667, 0.8333, 0.3978], ["Ga", 0.5, 0.0, 0.3978], ["Ga", 0.6667, 0.3333, 0.3978], ["Ga", 0.8333, 0.6667, 0.3978], ["Ga", 0.8333, 0.1667, 0.3978], ["N", 0.1667, 0.6667, 0.3834], ["N", 0.3333, 1.0, 0.3834], ["N", 0.1667, 0.1667, 0.3834], ["N", 0.3333, 0.5, 0.3834], ["N", 0.5, 0.8333, 0.3834], ["N", 0.5, 0.3333, 0.3834], ["N", 0.6667, 0.6667, 0.3834], ["N", 0.8333, 1.0, 0.3834], ["N", 0.6667, 0.1667, 0.3834], ["N", 0.8333, 0.5, 0.3834], ["N", 0.0, 0.8333, 0.3834], ["N", 1.0, 0.3333, 0.3834], ["H", 0.3333, 1.0, 0.3605], ["H", 0.1667, 0.1667, 0.3605], ["H", 0.3333, 0.5, 0.3605], ["H", 0.5, 0.8333, 0.3605], ["H", 0.6667, 0.6667, 0.3605], ["H", 0.6667, 0.1667, 0.3605], ["H", 0.8333, 0.5, 0.3605], ["H", 0.0, 0.8333, 0.3605], ["H", 1.0, 0.3333, 0.3605], ["Ga", 0.9955, 0.4934, 0.0008], ["Ga", 0.1606, 0.8258, 0.9983], ["Ga", 0.9974, 0.9947, 0.0026], ["Ga", 0.1622, 0.3361, 0.9991], ["Ga", 0.3327, 0.665, 0.0008], ["Ga", 0.3246, 0.161, 0.0035], ["Ga", 0.5026, 0.499, 1.0], ["Ga", 0.6745, 0.8263, 0.9976], ["Ga", 0.4958, 0.9926, 0.9989], ["Ga", 0.6658, 0.3297, 0.0004], ["Ga", 0.8324, 0.6583, 0.0015], ["Ga", 0.8361, 0.166, 0.9995], ["N", 0.1637, 0.6627, 0.0145], ["N", 0.3284, 0.9936, 0.014], ["N", 0.1608, 0.1679, 0.0151], ["N", 0.3346, 0.4978, 0.0137], ["N", 0.5057, 0.8303, 0.013], ["N", 0.4963, 0.3282, 0.0144], ["N", 0.6667, 0.6619, 0.0154], ["N", 0.8308, 0.9964, 0.014], ["N", 0.6638, 0.1601, 0.0129], ["N", 0.8301, 0.4926, 0.0163], ["N", 0.9987, 0.8272, 0.015], ["N", 0.9978, 0.3297, 0.0159], ["Ga", 0.1657, 0.6661, 0.0582], ["Ga", 0.3325, 0.9981, 0.0582], ["Ga", 0.1654, 0.1679, 0.0588], ["Ga", 0.3335, 0.4994, 0.058], ["Ga", 0.5018, 0.8331, 0.0575], ["Ga", 0.5004, 0.3336, 0.0585], ["Ga", 0.6667, 0.6666, 0.0586], ["Ga", 0.8321, 0.9994, 0.0581], ["Ga", 0.6665, 0.1658, 0.0576], ["Ga", 0.8332, 0.4991, 0.0591], ["Ga", 0.0003, 0.8319, 0.0586], ["Ga", 0.9998, 0.333, 0.0588], ["N", 0.0, 0.5, 0.0729], ["N", 0.1667, 0.8333, 0.0729], ["N", 0.0, 0.0, 0.0729], ["N", 0.1667, 0.3333, 0.0729], ["N", 0.3333, 0.6667, 0.0729], ["N", 0.3333, 0.1667, 0.0729], ["N", 0.5, 0.5, 0.0729], ["N", 0.6667, 0.8333, 0.0729], ["N", 0.5, 0.0, 0.0729], ["N", 0.6667, 0.3333, 0.0729], ["N", 0.8333, 0.6667, 0.0729], ["N", 0.8333, 0.1667, 0.0729], ["Ga", 0.0, 0.5, 0.117], ["Ga", 0.1667, 0.8333, 0.117], ["Ga", 0.0, 0.0, 0.117], ["Ga", 0.1667, 0.3333, 0.117], ["Ga", 0.3333, 0.6667, 0.117], ["Ga", 0.3333, 0.1667, 0.117], ["Ga", 0.5, 0.5, 0.117], ["Ga", 0.6667, 0.8333, 0.117], ["Ga", 0.5, 0.0, 0.117], ["Ga", 0.6667, 0.3333, 0.117], ["Ga", 0.8333, 0.6667, 0.117], ["Ga", 0.8333, 0.1667, 0.117], ["N", 0.1667, 0.6667, 0.1314], ["N", 0.3333, 1.0, 0.1314], ["N", 0.1667, 0.1667, 0.1314], ["N", 0.3333, 0.5, 0.1314], ["N", 0.5, 0.8333, 0.1314], ["N", 0.5, 0.3333, 0.1314], ["N", 0.6667, 0.6667, 0.1314], ["N", 0.8333, 1.0, 0.1314], ["N", 0.6667, 0.1667, 0.1314], ["N", 0.8333, 0.5, 0.1314], ["N", 0.0, 0.8333, 0.1314], ["N", 1.0, 0.3333, 0.1314], ["Ga", 0.1667, 0.6667, 0.1754], ["Ga", 0.3333, 1.0, 0.1754], ["Ga", 0.1667, 0.1667, 0.1754], ["Ga", 0.3333, 0.5, 0.1754], ["Ga", 0.5, 0.8333, 0.1754], ["Ga", 0.5, 0.3333, 0.1754], ["Ga", 0.6667, 0.6667, 0.1754], ["Ga", 0.8333, 1.0, 0.1754], ["Ga", 0.6667, 0.1667, 0.1754], ["Ga", 0.8333, 0.5, 0.1754], ["Ga", 0.0, 0.8333, 0.1754], ["Ga", 1.0, 0.3333, 0.1754], ["N", 0.0, 0.5, 0.1898], ["N", 0.1667, 0.8333, 0.1898], ["N", 0.0, 0.0, 0.1898], ["N", 0.1667, 0.3333, 0.1898], ["N", 0.3333, 0.6667, 0.1898], ["N", 0.3333, 0.1667, 0.1898], ["N", 0.5, 0.5, 0.1898], ["N", 0.6667, 0.8333, 0.1898], ["N", 0.5, 0.0, 0.1898], ["N", 0.6667, 0.3333, 0.1898], ["N", 0.8333, 0.6667, 0.1898], ["N", 0.8333, 0.1667, 0.1898], ["Ga", 0.0, 0.5, 0.2339], ["Ga", 0.1667, 0.8333, 0.2339], ["Ga", 0.0, 0.0, 0.2339], ["Ga", 0.1667, 0.3333, 0.2339], ["Ga", 0.3333, 0.6667, 0.2339], ["Ga", 0.3333, 0.1667, 0.2339], ["Ga", 0.5, 0.5, 0.2339], ["Ga", 0.6667, 0.8333, 0.2339], ["Ga", 0.5, 0.0, 0.2339], ["Ga", 0.6667, 0.3333, 0.2339], ["Ga", 0.8333, 0.6667, 0.2339], ["Ga", 0.8333, 0.1667, 0.2339], ["N", 0.1667, 0.6667, 0.2483], ["N", 0.3333, 1.0, 0.2483], ["N", 0.1667, 0.1667, 0.2483], ["N", 0.3333, 0.5, 0.2483], ["N", 0.5, 0.8333, 0.2483], ["N", 0.5, 0.3333, 0.2483], ["N", 0.6667, 0.6667, 0.2483], ["N", 0.8333, 1.0, 0.2483], ["N", 0.6667, 0.1667, 0.2483], ["N", 0.8333, 0.5, 0.2483], ["N", 0.0, 0.8333, 0.2483], ["N", 1.0, 0.3333, 0.2483], ["H", 0.3333, 1.0, 0.2713], ["H", 0.1667, 0.1667, 0.2713], ["H", 0.3333, 0.5, 0.2713], ["H", 0.5, 0.8333, 0.2713], ["H", 0.6667, 0.6667, 0.2713], ["H", 0.6667, 0.1667, 0.2713], ["H", 0.8333, 0.5, 0.2713], ["H", 0.0, 0.8333, 0.2713], ["H", 1.0, 0.3333, 0.2713], ["O", 0.9039, 0.3957, 0.7247], ["O", 0.7468, 0.5474, 0.8661], ["Be", 0.4747, 0.7955, 0.6835], ["O", 0.4965, 0.5464, 0.8718], ["O", 0.5318, 0.5067, 0.958], ["Be", 0.1588, 0.0779, 0.9452], ["Be", 0.1249, 0.5995, 0.7675], ["Be", 0.7945, 0.0916, 0.9318], ["Be", 0.2227, 0.2987, 0.739], ["O", 0.2496, 0.9378, 0.8143], ["Be", 0.7013, 0.156, 0.8876], ["Be", 0.651, 0.658, 0.6826], ["Be", 0.8639, 0.8777, 0.788], ["Be", 0.7328, 0.6441, 0.7466], ["Be", 0.8378, 0.1293, 0.7898], ["O", 0.8111, 0.6703, 0.6712], ["O", 0.3011, 0.1733, 0.9617], ["Be", 0.3738, 0.4663, 0.8417], ["O", 0.3724, 0.5998, 0.83], ["O", 0.8124, 0.5695, 0.7198], ["Be", 0.3477, 0.6843, 0.903], ["O", 0.7839, 0.1187, 0.8642], ["Be", 0.8585, 0.7248, 0.7062], ["O", 0.4582, 0.1404, 0.9155], ["Be", 0.6721, 0.2856, 0.798], ["O", 0.1193, 0.0503, 0.9124], ["Be", 0.5924, 0.3708, 0.7497], ["Be", 0.8243, 0.4789, 0.9493], ["O", 0.3006, 0.5373, 0.9117], ["O", 0.8748, 0.1823, 0.9588], ["Be", 0.726, 0.3852, 0.8573], ["O", 0.1873, 0.152, 0.8247], ["O", 0.4003, 0.1912, 0.8549], ["O", 0.3625, 0.4504, 0.7284], ["Be", 0.9895, 0.3381, 0.7461], ["O", 0.7734, 0.9951, 0.7146], ["Be", 0.9852, 0.5603, 0.8379], ["Be", 0.1337, 0.7771, 0.9232], ["Be", 0.9013, 0.4232, 0.8963], ["Zr", 0.0146, 0.3092, 0.8627], ["O", 0.6539, 0.6383, 0.8195], ["Be", 0.4785, 0.5367, 0.7501], ["O", 0.2316, 0.6315, 0.738], ["Be", 0.8427, 0.0112, 0.8758], ["Be", 0.7607, 0.2621, 0.7433], ["O", 0.5948, 0.5078, 0.7612], ["Be", 0.0903, 0.9228, 0.6877], ["Be", 0.3929, 0.8689, 0.8835], ["Be", 0.532, 0.0712, 0.9326], ["O", 0.6489, 0.2486, 0.8755], ["Be", 0.0375, 0.3668, 0.8022], ["O", 0.8384, 0.2118, 0.6754], ["Be", 0.5283, 0.1595, 0.7174], ["O", 0.0075, 0.7591, 0.9016], ["Be", 0.8879, 0.3598, 0.6897], ["O", 0.7077, 0.7187, 0.7173], ["O", 0.3853, 0.2287, 0.6709], ["O", 0.8389, 0.4892, 0.9144], ["O", 0.1491, 0.3828, 0.9591], ["O", 0.967, 0.2104, 0.8124], ["O", 0.8969, 0.4295, 0.8605], ["O", 0.3196, 0.6726, 0.9595], ["Be", 0.6677, 0.8379, 0.7098], ["O", 0.1747, 0.3267, 0.6729], ["O", 0.2781, 0.7853, 0.9104], ["O", 0.2316, 0.3669, 0.8641], ["O", 0.3787, 0.0476, 0.7108], ["O", 0.5867, 0.9192, 0.8241], ["O", 0.5053, 0.7952, 0.7193], ["O", 0.4585, 0.9608, 0.9578], ["Be", 0.2407, 0.5887, 0.8197], ["Be", 0.3539, 0.4558, 0.8924], ["O", 0.9752, 0.3408, 0.9061], ["Be", 0.5301, 0.3658, 0.6837], ["Be", 0.9152, 0.5373, 0.7353], ["O", 0.8523, 0.1942, 0.7569], ["O", 0.462, 0.78, 0.8813], ["Be", 0.3542, 0.1755, 0.7046], ["O", 0.6591, 0.3385, 0.9588], ["Be", 0.8073, 0.5226, 0.6832], ["O", 0.6242, 0.7908, 0.6723], ["O", 0.893, 0.5954, 0.8146], ["O", 0.0044, 0.1157, 0.8625], ["O", 0.4236, 0.9922, 0.8652], ["Be", 0.2995, 0.241, 0.7986], ["O", 0.6948, 0.1526, 0.8064], ["Be", 0.1259, 0.9824, 0.8235], ["O", 0.418, 0.3962, 0.8146], ["Be", 0.6894, 0.0701, 0.8364], ["O", 0.8194, 0.6222, 0.961], ["O", 0.6512, 0.37, 0.8241], ["O", 0.9753, 0.9448, 0.8125], ["O", 0.6759, 0.3819, 0.6719], ["O", 0.1929, 0.8824, 0.6721], ["Be", 0.8398, 0.6115, 0.8985], ["O", 0.8014, 0.973, 0.7774], ["O", 0.4484, 0.9539, 0.7758], ["O", 0.0208, 0.9813, 0.9621], ["O", 0.9503, 0.4547, 0.961], ["Be", 0.024, 0.1017, 0.8241], ["O", 0.4647, 0.93, 0.6711], ["O", 0.6614, 0.1574, 0.7188], ["O", 0.3626, 0.3261, 0.9056], ["O", 0.2126, 0.1655, 0.7169], ["Be", 0.2575, 0.524, 0.9446], ["O", 0.7588, 0.8546, 0.8662], ["Be", 0.48, 0.2859, 0.8237], ["O", 0.8519, 0.0152, 0.9124], ["O", 0.4158, 0.1831, 0.7939], ["O", 0.9477, 0.5008, 0.6727], ["Be", 0.0863, 0.8059, 0.8698], ["Zr", 0.4101, 0.7641, 0.7594], ["O", 0.2317, 0.6917, 0.7959], ["Be", 0.3194, 0.0177, 0.8468], ["Be", 0.6434, 0.5834, 0.8826], ["Be", 0.9163, 0.665, 0.7843], ["Be", 0.6861, 0.6359, 0.9484], ["Be", 0.3326, 0.0191, 0.784], ["Be", 0.8133, 0.0413, 0.7467], ["Be", 0.3434, 0.9452, 0.6856], ["Zr", 0.2446, 0.4988, 0.7046], ["Be", 0.5615, 0.0032, 0.7994], ["Be", 0.1975, 0.7817, 0.8188], ["O", 0.0564, 0.0313, 0.6721], ["O", 0.3344, 0.6534, 0.6724], ["Be", 0.742, 0.5632, 0.829], ["Be", 0.7444, 0.1061, 0.7006], ["O", 0.1936, 0.9643, 0.7598], ["O", 0.0089, 0.8382, 0.7151], ["O", 0.5124, 0.2977, 0.7198], ["O", 0.2192, 0.2267, 0.7688], ["Zr", 0.5773, 0.751, 0.8468], ["Zr", 0.2148, 0.1669, 0.8751], ["Be", 0.4877, 0.1518, 0.8791], ["O", 0.1739, 0.8139, 0.9565], ["O", 0.7289, 0.6585, 0.9121], ["Zr", 0.4726, 0.3056, 0.9387], ["O", 0.6943, 0.3288, 0.7645], ["Zr", 0.8956, 0.8751, 0.9262], ["Be", 0.1979, 0.0998, 0.7503], ["O", 0.1015, 0.3265, 0.7274], ["O", 0.1131, 0.71, 0.8481], ["O", 0.8483, 0.7452, 0.7699], ["O", 0.094, 0.4683, 0.8293], ["Be", 0.3206, 0.8139, 0.9485], ["Be", 0.0734, 0.8283, 0.7454], ["Be", 0.9885, 0.341, 0.9472], ["O", 0.047, 0.4391, 0.7736], ["Be", 0.1405, 0.1795, 0.6871], ["O", 0.4756, 0.6358, 0.774], ["O", 0.5293, 0.5092, 0.6738], ["O", 0.6664, 0.0906, 0.9186], ["Be", 0.5357, 0.5427, 0.7974], ["O", 0.1569, 0.9597, 0.8602], ["O", 0.7287, 0.8006, 0.9584], ["O", 0.0195, 0.66, 0.7583]]}, "definitions": "The barrier for holes is the channel's valence edge less the insulator's, and that for electrons is the insulator's conduction edge less the channel's. By our own rule, the glass's valence edge passes over one filled level for every 20 anions, which in oxides usually puts it 0.2 to 0.7 eV under the highest, and with nitrogen can put it further. Its conduction edge passes over up to as many empty levels that are spread over fewer than ten atoms.", "run_times": ["r²SCAN and HSE06 on the channel's crystal (4 atoms): 11 s on 16 vCPUs (Intel Xeon).", "melt, quench and vibrations of the glass with PET-MAD, 6 runs (141 atoms): 2,813 to 4,764 s each on 4 vCPUs (AMD EPYC).", "r²SCAN relaxation of the glass in the DFT code, 6 runs (141 atoms): 96 to 371 s each on 16 vCPUs (AMD EPYC, Intel Xeon).", "levels of the glass in the DFT code, once with HSE06 and twice with dielectric-dependent PBE0, 6 runs (141 atoms): 132 to 295 s each on 16 vCPUs (AMD EPYC, Intel Xeon).", "melt and quench of the insulator on the channel with PET-MAD, 10 runs (324 atoms): 792 to 4,879 s each on 16 vCPUs (AMD EPYC, Intel Xeon).", "r²SCAN relaxation of the stack in the DFT code, 10 runs (414 atoms): 320 to 986 s each on 16 vCPUs (AMD EPYC, Intel Xeon)."]}